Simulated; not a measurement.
{"formula": "Tb2Si2O7", "space_group": "P-1", "property": "electric field gradients and quadrupole couplings", "method": {"name": "r²SCAN", "program": "our DFT code", "known_error": "In our tests on 74 crystals, 83 quadrupole couplings of various elements lay typically 10% from the measured ones, and within 25% four times in five, though small ones can be far off."}, "notes": ["The gradients are for atoms at rest. Vzz is the tensor's principal value of largest size. A coupling is the size of eQVzz/h, for the isotope's tabulated quadrupole moment Q (Stone, IAEA, INDC(NDS)-0833, 2021). A site's number counts its element's sites in the structure's order.", "Any hyperfine field from the 4f moments of Tb is left out.", "The remaining notes are on the crystal's structure and ground state.", "Tb is calculated as trivalent, with its 4f electrons held in the core, so their moment and levels are left out. Its PAW file is pslibrary's, regenerated with an added f projector that was set by agreement with VASP.", "Tb's filled 4f level can really lie above the anions' bands, and narrow the gap greatly.", "The gap in r²SCAN is usually too narrow, unless a real 4f level lies inside it."], "caution": "Some of these results are doubtful; see the notes after them.", "structure": {"cell": {"a": 6.628, "b": 6.655, "c": 12.049, "alpha": 94.2, "beta": 90.87, "gamma": 91.72}, "sites": [["Tb", "2i", 0.0513, 0.326, 0.1158], ["Tb", "2i", 0.1171, 0.0886, 0.3591], ["Tb", "2i", 0.3268, 0.8264, 0.1085], ["Tb", "2i", 0.369, 0.225, 0.632], ["Si", "2i", 0.1451, 0.6249, 0.3821], ["Si", "2i", 0.1549, 0.1503, 0.8839], ["Si", "2i", 0.3766, 0.7281, 0.5955], ["Si", "2i", 0.4886, 0.6676, 0.8254], ["O", "2i", 0.0009, 0.3347, 0.918], ["O", "2i", 0.0018, 0.9894, 0.8145], ["O", "2i", 0.0358, 0.2301, 0.5733], ["O", "2i", 0.0745, 0.4174, 0.3139], ["O", "2i", 0.2273, 0.9075, 0.6228], ["O", "2i", 0.2308, 0.0856, 0.0035], ["O", "2i", 0.2877, 0.7789, 0.314], ["O", "2i", 0.2885, 0.5747, 0.4909], ["O", "2i", 0.3015, 0.7094, 0.9064], ["O", "2i", 0.3482, 0.2114, 0.8137], ["O", "2i", 0.3565, 0.4879, 0.1261], ["O", "2i", 0.3784, 0.1385, 0.2108], ["O", "2i", 0.4001, 0.5733, 0.696], ["O", "2i", 0.4155, 0.1717, 0.4458]], "relaxed_in": "r²SCAN", "starting_structure": "a measured one from the Crystallography Open Database"}, "values": {"sites": {"Tb1": {"Vzz_1e21_V_per_m2": null}, "Tb2": {"Vzz_1e21_V_per_m2": null}, "Tb3": {"Vzz_1e21_V_per_m2": null}, "Tb4": {"Vzz_1e21_V_per_m2": null}, "Si1": {"Vzz_1e21_V_per_m2": -2.86, "asymmetry": 0.82}, "Si2": {"Vzz_1e21_V_per_m2": 2.41, "asymmetry": 0.12}, "Si3": {"Vzz_1e21_V_per_m2": 2.35, "asymmetry": 0.59}, "Si4": {"Vzz_1e21_V_per_m2": 4.82, "asymmetry": 0.37}, "O1": {"Vzz_1e21_V_per_m2": 3.13, "asymmetry": 0.36, "Vzz_axis": "towards a neighbouring Si", "isotope": "17O", "quadrupole_coupling_size_MHz": 1.94, "highest_NQR_line_MHz": 0.567}, "O2": {"Vzz_1e21_V_per_m2": 4.57, "asymmetry": 0.57, "Vzz_axis": "towards a neighbouring Si", "isotope": "17O", "quadrupole_coupling_size_MHz": 2.83, "highest_NQR_line_MHz": 0.803}, "O3": {"Vzz_1e21_V_per_m2": 4.08, "asymmetry": 0.23, "Vzz_axis": "towards a neighbouring Si", "isotope": "17O", "quadrupole_coupling_size_MHz": 2.53, "highest_NQR_line_MHz": 0.749}, "O4": {"Vzz_1e21_V_per_m2": 5.43, "asymmetry": 0.48, "Vzz_axis": "towards a neighbouring Si", "isotope": "17O", "quadrupole_coupling_size_MHz": 3.36, "highest_NQR_line_MHz": 0.967}, "O5": {"Vzz_1e21_V_per_m2": 4.14, "asymmetry": 0.42, "Vzz_axis": "towards a neighbouring Si", "isotope": "17O", "quadrupole_coupling_size_MHz": 2.56, "highest_NQR_line_MHz": 0.745}, "O6": {"Vzz_1e21_V_per_m2": 3.25, "asymmetry": 0.31, "Vzz_axis": "towards a neighbouring Si", "isotope": "17O", "quadrupole_coupling_size_MHz": 2.01, "highest_NQR_line_MHz": 0.592}, "O7": {"Vzz_1e21_V_per_m2": 4.01, "asymmetry": 0.25, "Vzz_axis": "towards a neighbouring Si", "isotope": "17O", "quadrupole_coupling_size_MHz": 2.48, "highest_NQR_line_MHz": 0.736}, "O8": {"Vzz_1e21_V_per_m2": 7.62, "asymmetry": 0.24, "Vzz_axis": "at 27° to its shortest bond (to Si)", "isotope": "17O", "quadrupole_coupling_size_MHz": 4.72, "highest_NQR_line_MHz": 1.4}, "O9": {"Vzz_1e21_V_per_m2": 5.18, "asymmetry": 0.87, "Vzz_axis": "towards a neighbouring Si", "isotope": "17O", "quadrupole_coupling_size_MHz": 3.21, "highest_NQR_line_MHz": 0.867}, "O10": {"Vzz_1e21_V_per_m2": 4.4, "asymmetry": 0.57, "Vzz_axis": "at 14° to its shortest bond (to Si)", "isotope": "17O", "quadrupole_coupling_size_MHz": 2.73, "highest_NQR_line_MHz": 0.774}, "O11": {"Vzz_1e21_V_per_m2": 4.93, "asymmetry": 0.25, "Vzz_axis": "towards a neighbouring Si", "isotope": "17O", "quadrupole_coupling_size_MHz": 3.05, "highest_NQR_line_MHz": 0.905}, "O12": {"Vzz_1e21_V_per_m2": 5.04, "asymmetry": 0.51, "Vzz_axis": "towards a neighbouring Si", "isotope": "17O", "quadrupole_coupling_size_MHz": 3.12, "highest_NQR_line_MHz": 0.894}, "O13": {"Vzz_1e21_V_per_m2": 6.68, "asymmetry": 0.87, "Vzz_axis": "at 27° to its shortest bond (to Si)", "isotope": "17O", "quadrupole_coupling_size_MHz": 4.13, "highest_NQR_line_MHz": 1.12}, "O14": {"Vzz_1e21_V_per_m2": 4.99, "asymmetry": 0.24, "Vzz_axis": "towards a neighbouring Si", "isotope": "17O", "quadrupole_coupling_size_MHz": 3.09, "highest_NQR_line_MHz": 0.915}}}, "ground_state": {"method": "r²SCAN", "program": "our DFT code", "energy_above_hull_meV_per_atom": 0, "magnetic_order_without_4f_moments": "none"}, "notes_on_the_results": {"notes": ["In 10²¹ V/m², Vzz comes out as −11.7 (asymmetry 0.90) at Tb1, −21.4 (asymmetry 0.60) at Tb2, +28.7 (asymmetry 0.59) at Tb3 and −25.4 (asymmetry 0.67) at Tb4. That isn't given as a value, since the 4f electrons are frozen as a round shell, which leaves out their own gradient.", "By Löwdin's projections, O13's p orbital along the axis of Vzz holds 1.60 electrons, and the two across it 1.77 each on average; O4's p orbital along the axis of Vzz holds 1.62 electrons, and the two across it 1.76 each on average; O8's p orbital along the axis of Vzz holds 1.59 electrons, and the two across it 1.79 each on average. These counts move charge from anions to cations, so they compare only between sites with like neighbours, and to about 0.03 electron. In our tests an imbalance of under 0.2 electron followed the gradient poorly.", "Where the asymmetry is near 1, Vzz's sign and axis say little."]}, "run_times": {"this_property": ["Our DFT code, r²SCAN single point with electric field gradients (44 atoms, 90 k-points): 33 s on 16 vCPUs (AMD EPYC).", "Our DFT code, r²SCAN single point (44 atoms, 90 k-points): 40 s on 16 vCPUs (AMD EPYC).", "Together these used 19 vCPU-minutes."]}}